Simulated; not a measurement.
{"formula": "CsInCl3", "space_group": "I4/m", "property": "relaxed structure and ground state", "method": {"name": "r²SCAN", "program": "VASP 6.6.1", "in_general": "The crystal is relaxed with density functional theory in VASP, a plane-wave PAW code, using r²SCAN, a meta-GGA functional, with spin. DFT starts from a learned potential's guess (PET-MAD or PET-OMat) where that lies near the starting structure, and from the starting structure too where the guess goes far. A few collinear magnetic orders are tried wherever a moment survives, and the relaxation keeps the starting symmetry unless such an order lowers it. All this is at 0 K, for perfectly ordered crystals, without zero-point energy, spin–orbit coupling, a Hubbard U or long-range dispersion forces. VASP gives the energies, forces and stresses, and our own optimiser moves the atoms and the cell, with the stress corrected for the finite cutoff."}, "structure": {"cell": {"a": 17.076, "c": 11.094}, "sites": [["Cs", "4d", 0, 0.5, 0.25], ["Cs", "16i", 0.1091, 0.2115, 0.2207], ["In", "2a", 0, 0, 0], ["In", "2b", 0, 0, 0.5], ["In", "8h", 0.0926, 0.6937, 0], ["In", "8h", 0.2432, 0.4177, 0], ["Cl", "4e", 0, 0, 0.2721], ["Cl", "8h", 0.049, 0.8354, 0], ["Cl", "8h", 0.0484, 0.3511, 0], ["Cl", "8h", 0.1371, 0.5537, 0], ["Cl", "8h", 0.2343, 0.7396, 0], ["Cl", "8h", 0.3636, 0.5596, 0], ["Cl", "16i", 0.0936, 0.6983, 0.2311]], "relaxed_in": "r²SCAN", "starting_structure": "a calculated one from the Open Quantum Materials Database", "before_relaxation": {"space_group": "I4/m", "cell": {"a": 17.144, "c": 11.125}, "sites": [["Cs", "4d", 0, 0.5, 0.25], ["Cs", "16i", 0.1081, 0.2121, 0.2206], ["In", "2a", 0, 0, 0], ["In", "2b", 0, 0, 0.5], ["In", "8h", 0.0928, 0.6943, 0], ["In", "8h", 0.244, 0.4163, 0], ["Cl", "4e", 0, 0, 0.2711], ["Cl", "8h", 0.0482, 0.8363, 0], ["Cl", "8h", 0.0486, 0.351, 0], ["Cl", "8h", 0.1374, 0.5544, 0], ["Cl", "8h", 0.2351, 0.7421, 0], ["Cl", "8h", 0.3642, 0.5626, 0], ["Cl", "16i", 0.0942, 0.6995, 0.2325]]}}, "values": {"volume_Å3_per_atom": 32.35, "density_g_per_cm3": 3.63, "formation_energy_eV_per_atom": -1.73, "cohesive_energy_eV_per_atom": 3.11, "band_gap_eV": 2.27, "least_direct_gap_eV": 2.37, "magnetic_order": "none"}, "notes_on_the_results": {"notes": ["Relaxed CsInCl₃: space group I4/m, 50 atoms in the primitive cell, 32.35 Å³ per atom, 3.63 g/cm³", "Neighbours: Cs1 has 12 Cl (4 at 3.74, 4 at 3.75 and 4 at 3.85 Å) [CsCl₁₂ cuboctahedron]. Cs2 has 11 Cl at 3.46 to 4.14 Å. In1 has 6 Cl (4 at 2.93 and 2 at 3.02 Å) [InCl₆ octahedron]. In2 and In3 have 6 Cl at 2.51 to 2.57 Å [InCl₆ octahedron]. In4 has 7 Cl at 2.95 to 3.52 Å [distorted InCl₇ pentagonal bipyramid]. Cl1, Cl2, Cl4 and Cl7 have 2 In (1 at 2.51 to 2.57 and 1 at 2.93 to 3.09 Å) (160 to 180° apart) and 4 Cs at 3.70 to 4.14 Å. Cl3 and Cl5 have 2 In (1 at 2.53 to 2.54 and 1 at 3.14 to 3.52 Å) and 4 Cs at 3.57 to 3.93 Å. Cl6 has 3 In (1 at 2.54, 1 at 3.18 and 1 at 3.49 Å) and 2 Cs at 3.46 Å.", "Formation energy: −1.730 eV per atom, from bcc Cs (space group Im-3m), tetragonal In (space group I4/mmm) and Cl₂ molecules.", "Magnetism: no moments survive from a start with parallel spins.", "Band gap (r²SCAN): 2.27 eV, indirect, from the zone-boundary point k = (0.5, 0.5, 0) to the zone-boundary point k = (0.5, 0, 0.5). The least direct gap is 2.37 eV, at the zone-boundary point k = (0.5, 0, 0.5). Here k is in the reciprocal axes of the conventional cell."]}, "run_times": {"this_calculation": ["The learned potential PET-MAD, first guess at the structure, which DFT may not use (50 atoms): 18 s on 4 vCPUs (AMD EPYC).", "VASP, r²SCAN single point (50 atoms, 4 k-points, spin-polarised, light settings): 31 min on 16 vCPUs (AMD EPYC).", "The learned potential PET-OMat, finite-difference Hessian to precondition DFT's relaxation, 2 runs (50 atoms): 10 to 14 s each on 4 vCPUs.", "VASP, r²SCAN relaxation (50 atoms, 4 k-points, 8 steps): 2.0 h on 16 vCPUs (AMD EPYC).", "VASP, r²SCAN relaxation (50 atoms, 3×3×3 k-mesh, 3 steps): 33 min on 32 vCPUs (AMD EPYC).", "VASP, r²SCAN single point with band energies (50 atoms, 2×2×2 k-mesh, bands at 72 k-points): 3.6 h on 16 vCPUs (AMD EPYC).", "Together these used 116 vCPU-hours."]}}